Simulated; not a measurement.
{"formula": "BaGdAuSe3", "space_group": "Cmcm", "property": "surface energy and band edges", "of": {"face": "(1 3 0)", "termination": "Au, with BaSe at 0.46 Å beneath it as cut"}, "method": {"name": "r²SCAN+rVV10 on a slab, with HSE06 for the band edges that are marked so", "program": "dft", "known_error": "Magnets with a gap are untested, and on ten faces of other crystals ionisation energies were on average 0.8 eV too low in r²SCAN and 0.4 eV off in HSE06, and up to 1.7 and 1.1 too low."}, "notes": ["The slab was started in the crystal's magnetic order, and no other was tried at the face.", "The moments are sizes, for each element's outermost atoms, however deep those lie. Each is within a sphere whose radius is about 0.4 of its atom's shortest bond, so a change in that bond at the face changes the value by that alone.", "The cut breaks 5.9 Ba–Se (3.23 to 3.38 Å), 3.9 Gd–Se (2.94 Å) and 2.0 Au–Se (2.67 Å) bonds per nm², besides 3.9 Gd–Au (3.45 Å) contacts, for the two new faces together.", "The slab's atoms weren't shaken in DFT, so any distortion that orders the orbitals at the face may have been missed. In our tests with a U on six faces whose ions have a choice of orbitals, shaking lowered two surface energies, by 12 and 23%.", "The slab is bare and stoichiometric. A learned potential (PET-OMat, with Tb for Gd) chose its cut and starting positions, from which r²SCAN+rVV10 relaxed it, with its middle held. A reconstruction may have been missed.", "The values leave out spin–orbit coupling.", "The remaining notes are on the crystal's structure and ground state.", "The gap in r²SCAN+rVV10 is typically 20 to 30% too narrow, by our tests.", "r²SCAN+rVV10 can choose the wrong magnetic order, or give one to a crystal that really has none."], "structure": {"cell": {"a": 4.235, "b": 14.117, "c": 10.712}, "sites": [["Ba", "4c", 0, 0.2484, 0.25], ["Gd", "4a", 0, 0, 0], ["Au", "4c", 0, 0.5356, 0.25], ["Se", "4c", 0, 0.9208, 0.25], ["Se", "8f", 0, 0.3607, 0.5507]], "relaxed_in": "r²SCAN+rVV10", "starting_structure": "a measured one from the Crystallography Open Database", "slab": {"atoms": 72, "thickness_A": 18.9, "surface_cell": {"a": 9.5, "b": 10.71, "gamma": 90.0}}}, "values": {"surface_energy_J_per_m2": 0.57, "ionisation_energy_eV": 4.24, "electron_affinity_eV": 2.68, "ionisation_energy_hse06_eV": 4.45, "electron_affinity_hse06_eV": 2.5, "gap_at_face_eV": 1.56, "tensile_surface_stress_averaged_over_directions_N_per_m": 0.6, "outer_atoms_move_out_from_slab_middle_A": {"Au": -0.44}, "moment_within_spheres_of_topmost_atoms_μB": {"Gd": 6.98}, "their_moment_within_spheres_in_the_crystal_μB": {"Gd": 6.98}}, "ground_state": {"method": "r²SCAN+rVV10", "program": "dft", "energy_above_hull_meV_per_atom": 3, "magnetic_order": "antiferromagnetic"}, "run_times": {"this_property": ["The learned potential PET-OMat, first guess at the structure, which DFT may not use (24 atoms): 11 s on 4 vCPUs (AMD EPYC).", "The learned potential PET-OMat, screening and relaxations of candidate slabs, 4 runs: from 78 s (at most 96 atoms, 1 face) to 6.5 min (at most 96 atoms, 12 faces) on 16 vCPUs, summing to 12 min.", "r²SCAN+rVV10 relaxation in a fixed cell, 6 runs (spin-polarised, cell with vacuum): from 1.8 min (72 atoms, 4 k-points, 5 steps) to 5.5 min (72 atoms, 2 k-points, 7 steps) on 16 vCPUs, summing to 21 min.", "r²SCAN+rVV10 single point, 12 runs (spin-polarised): from 12 s (24 atoms, 24 k-points) to 2.9 min (120 atoms, 6 k-points, cell with vacuum) on 16 vCPUs, summing to 15 min.", "r²SCAN+rVV10 single point with band energies, 4 runs (spin-polarised): from 18 s (24 atoms, 12 k-points, bands at 1 k-point) to 25 min (120 atoms, 6 k-points, bands at 11 k-points, cell with vacuum) on 16 vCPUs (Intel Xeon), summing to 41 min.", "HSE06 single point with band energies (24 atoms, 12 k-points, bands at 1 k-point, spin-polarised): 2.0 min on 32 vCPUs (Intel Xeon).", "PBEsol+U single point (24 atoms, 4 k-points, spin-polarised): 19 s on 4 vCPUs (AMD EPYC).", "HSE06 single point (24 atoms, 12 k-points, spin-polarised): 4.0 min on 32 vCPUs (AMD EPYC).", "HSE06 single point, 3 runs (spin-polarised, cell with vacuum): from 4.0 min to 14 min (both of those: 48 atoms, 4 k-points) on 16 vCPUs, summing to 23 min.", "Together these used 33 vCPU-hours.", "These runs were for 3 cuts of its faces together."]}}